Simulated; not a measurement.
{"formula": "VMnCo4Si2", "space_group": "R-3m", "property": "relaxed structure and formation energy", "method": {"name": "r²SCAN", "program": "dft", "known_error": "On magnetic metals in our tests, it missed measured formation enthalpies by 0.08 eV per atom and volumes by 2% on average. Its competing phases and elements may have used any of our builds. Put on one zero, their energies agreed within 0.13 meV per atom in nine of ten, but about one magnetic run in fifty ended in another state."}, "notes": ["A learned potential took the relaxation's first steps, and DFT finished it. No distortion of lower symmetry was looked for, except any that an order of spins or orbitals brings, so the crystal may be unstable against one.", "The hull is built from a list of measured and predicted phases of these elements, in the same method. Most of those were relaxed by a learned potential and then loosely by DFT, which in a few left the potential's cell as it was.", "In our tests the cohesive energies of 22 transition metals missed by 0.4 eV per atom on average, and a compound carries its elements' errors in proportion.", "The states at the Fermi level are averaged over about 0.1 eV.", "A label such as Co1 counts that element's sites, in the structure's order.", "The relaxed crystal is itself among the listed phases, one from the Materials Project.", "r²SCAN puts the magnetic metals Cr, Fe and Co too low in energy beside many of their compounds, so one that has been made can seem unstable, most of all where that element is among its competing phases. In our tests, the formation energies of CoSb, Co₂P, Zr₂Co, HfCo₂, FeGe, FeSi and Cr₃Si lay about 0.1 to 0.2 eV per atom above measured ones, but those of Pt's alloys with Cr or Fe (CrPt₃, FePt, FePt₃ and Fe₃Pt) lay about as far below.", "r²SCAN can give a metal moments that are too large, or that the real one lacks, and can choose the wrong order."], "structure": {"cell": {"a": 3.973, "c": 19.433}, "sites": [["V", "3a", 0, 0, 0], ["Mn", "3b", 0, 0, 0.5], ["Co", "6c", 0, 0, 0.1239], ["Co", "6c", 0, 0, 0.3742], ["Si", "6c", 0, 0, 0.2491]], "relaxed_in": "r²SCAN", "before_relaxation": {"source": "a calculated one from the Materials Project", "space_group": "R-3m", "cell": {"a": 3.973, "c": 19.433}, "sites": [["V", "3a", 0, 0, 0], ["Mn", "3b", 0, 0, 0.5], ["Co", "6c", 0, 0, 0.1238], ["Co", "6c", 0, 0, 0.3743], ["Si", "6c", 0, 0, 0.2492]]}}, "values": {"formation_energy_eV_per_atom": -0.489, "energy_above_hull_meV_per_atom": 8, "cohesive_energy_eV_per_atom": 5.01, "band_gap_eV": 0.0, "states_at_fermi_level_per_eV_per_atom": 0.43, "unenhanced_sommerfeld_coefficient_mJ_per_K2_per_mol_of_atoms": 1.01, "density_g_per_cm3": 7.46, "volume_Å3_per_atom": 11.07, "magnetic_order": "ferromagnetic", "kind_of_order_is_decided_in_this_method": true, "net_moment_μB_per_formula_unit": 8.0, "dimensions_of_bonding": 3, "is_polar": false, "nearest_neighbours_Å": {"V–Co": 2.41, "Co–Si": 2.42, "Mn–Co": 2.44}, "neighbours": {"V": "8 Co (2 at 2.41 and 6 at 2.43 Å) and 6 Si at 2.82 Å", "Mn": "8 Co at 2.44 Å and 6 Si at 2.80 Å", "Co1": "1 V at 2.41 Å, 4 Si (3 at 2.42 and 1 at 2.43 Å), 3 Mn at 2.44 Å and 6 Co (3 at 2.80 and 3 at 2.83 Å)", "Co2": "3 V at 2.43 Å, 4 Si (1 at 2.43 and 3 at 2.44 Å), 1 Mn at 2.44 Å and 6 Co (3 at 2.79 and 3 at 2.80 Å)", "Si": "8 Co (3 at 2.42, 2 at 2.43 and 3 at 2.44 Å), 3 Mn at 2.80 Å and 3 V at 2.82 Å"}, "shortest_distances_of_other_pairs_Å": {"Si–Si": 3.94, "V–Mn": 3.97, "V–V": 3.97, "Mn–Mn": 3.97}, "lowest_mixture_of_other_formulas": [{"formula": "VMn4Co10Si5", "space_group": "R-3m", "share_of_atoms": 0.625, "formation_energy_eV_per_atom": -0.494, "structure_is_by_analogy": true}, {"formula": "Co2VSi", "space_group": "Fm-3m", "share_of_atoms": 0.375, "formation_energy_eV_per_atom": -0.465, "structure_is_from": "the Materials Project"}], "energy_above_that_mixture_meV_per_atom": -6}, "notes_on_the_results": {"notes": ["The formation energy is relative to bcc V, antiferromagnetic δ-Mn (lower in r²SCAN than its usual form), ferromagnetic fcc Co (lower in r²SCAN than its usual form) and diamond Si.", "The crystal lies 8 meV per atom above another structure of this formula, one from our own calculations in space group P4/mmm. That structure has a formation energy of −0.497 eV per atom and 11.1 Å³ per atom, and is listed with 8 atoms in its primitive cell. On its own mesh of k-points, that structure's gap is zero in r²SCAN."]}, "run_times": {"relaxation_and_ground_state": ["The learned potential PET-OMat, first guess at the structure, which DFT may not use (8 atoms): 8 s on 4 vCPUs (AMD EPYC).", "r²SCAN single point, 3 runs (8 atoms, spin-polarised): from 6 s (512 k-points, light settings) to 28 s (1,323 k-points) on 4 vCPUs, summing to 41 s.", "r²SCAN single point (32 atoms, 128 k-points, spin-polarised, light settings): 18 s on 16 vCPUs (AMD EPYC).", "r²SCAN relaxation (8 atoms, 500 k-points, spin-polarised, 6 steps): 14 s on 4 vCPUs (AMD EPYC 9R45).", "r²SCAN single point, 9 runs (spin-polarised, light settings): from 7 s (8 atoms, 392 k-points) to 25 s (16 atoms, 196 k-points) on 4 vCPUs (AMD EPYC), summing to 1.9 min.", "r²SCAN single point, 6 runs (16 atoms, spin-polarised): from 11 s (196 k-points, light settings) to 23 s (675 k-points) on 16 vCPUs (AMD EPYC), summing to 90 s.", "r²SCAN single point, 3 runs (16 atoms, 196 k-points, spin-polarised, light settings): 2.9 to 6.3 min each on 16 vCPUs (AMD EPYC), summing to 14 min.", "r²SCAN relaxation, 2 runs (16 atoms, spin-polarised): 23 s (240 k-points, 6 steps) and 30 s (256 k-points, 8 steps) on 16 vCPUs (AMD EPYC).", "r²SCAN single point with band energies, 2 runs (8 atoms, 1,323 k-points, spin-polarised): 32 s (bands at 9 k-points) and 34 s (bands at 266 k-points) on 4 vCPUs.", "Together these used 4.7 vCPU-hours."]}}